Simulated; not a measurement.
{"material": "amorphous Hf₀.₆Zr₀.₄O₂ on monolayer MoS₂", "family": "amorphous insulators on monolayer channels", "design": {"channel": "MoS2", "host": "Hf", "guest": "Zr", "share": 0.4, "nitrogen": 0}, "what": "one cell of amorphous Hf₀.₆Zr₀.₄O₂", "formula": "Hf20Zr13O66", "method": "Quenched from the melt with the learned potential PET-MAD, which also gave the vibrations, and relaxed with its cell in r²SCAN (our DFT code). The gap with vibrations is from one snapshot, so its difference from the gap at rest is noisy. A gap is at Γ. It passes over one filled level for every 20 anions, and up to as many empty ones that are spread over fewer than ten atoms. The optical permittivity is from r²SCAN in VASP.", "check_against_measurements": {"summary": "This method failed its check, against 20 barriers for holes by photoemission on MoS₂ and WS₂ of one or more layers. A change of insulator was 1.31 eV off (root mean square), where 0.5 was allowed and predicting no change gives 1.28. The values were 1.0 eV off, and the worst, one each of TiO₂ and ZnO, 2.5 eV. Three changes of channel on silica were 0.95 eV off, against 0.57. Six conduction edges by internal photoemission were from 0.4 eV too low to 1.4 eV too high. These figures are from before hydrogen was tethered to the anions in the melt. The channel's gap, which the barrier for electrons subtracts, is unchecked, as are the density, the permittivity and the bonds.", "properties": {}}, "caveats": ["By our own rule, a cell is partly crystallised if its cations' strongest Bragg peak is over half a perfect crystal's. Glassy ones have 0.15 to 0.4 of it, and some lie between.", "The hybrid's gaps of these glasses can miss those of real films by about 2 eV either way. Silica's is 9.9 eV against a measured 8.9 (Afanas'ev and Stesmans, 2000)."], "quench_ps": 14.1, "partly_crystallised": false, "density_g_cm3": 7.366, "optical_permittivity_zz": 4.207, "gap_ev": {"r2scan": 4.188, "hse06": 5.279, "dielectric_dependent_pbe0": 5.927, "dielectric_dependent_pbe0_with_vibrations": 5.631}, "cations": {"Hf": {"anions_around": 6.35, "median_bond_angstrom": 2.102}, "Zr": {"anions_around": 6.231, "median_bond_angstrom": 2.117}}, "largest_force_left_ev_angstrom": 0.032, "structure_from_learned_potential": {"lattice_angstrom": [[10.954, 0.0, 0.0], [0.0, 10.954, 0.0], [0.0, 0.0, 10.954]], "sites_fractional": [["Hf", 0.2337, 0.8888, 0.1411], ["Hf", 0.9257, 0.5782, 0.3875], ["Hf", 0.5723, 0.3754, 0.0779], ["Zr", 0.761, 0.5731, 0.9645], ["Zr", 0.1266, 0.1784, 0.1458], ["O", 0.84, 0.0369, 0.095], ["O", 0.6841, 0.2344, 0.1468], ["Hf", 0.8506, 0.8823, 0.2115], ["O", 0.2518, 0.0735, 0.5049], ["O", 0.1043, 0.1842, 0.6884], ["O", 0.0334, 0.7344, 0.7946], ["O", 0.0685, 0.5364, 0.2722], ["O", 0.2134, 0.7191, 0.2154], ["Hf", 0.5424, 0.8857, 0.21], ["O", 0.9521, 0.241, 0.2007], ["O", 0.4162, 0.8086, 0.0894], ["O", 0.5162, 0.7292, 0.3166], ["O", 0.3613, 0.6752, 0.864], ["Zr", 0.3659, 0.8012, 0.7186], ["O", 0.5379, 0.4725, 0.9159], ["O", 0.2543, 0.4376, 0.8498], ["O", 0.5965, 0.9604, 0.5217], ["Hf", 0.4721, 0.6502, 0.0053], ["O", 0.145, 0.8073, 0.447], ["Zr", 0.3036, 0.7257, 0.3822], ["O", 0.3064, 0.5484, 0.3655], ["Zr", 0.5914, 0.0877, 0.6778], ["Hf", 0.0744, 0.7708, 0.6153], ["O", 0.2033, 0.8963, 0.6752], ["O", 0.7031, 0.8777, 0.3385], ["O", 0.9103, 0.6597, 0.0119], ["O", 0.9669, 0.6299, 0.564], ["O", 0.6915, 0.3552, 0.4145], ["O", 0.5266, 0.3737, 0.2584], ["O", 0.7658, 0.3892, 0.9921], ["Zr", 0.2472, 0.4837, 0.2067], ["Zr", 0.0852, 0.0222, 0.4345], ["O", 0.3495, 0.9514, 0.8452], ["O", 0.7113, 0.4023, 0.6666], ["O", 0.9133, 0.7147, 0.2581], ["Hf", 0.7073, 0.7714, 0.7593], ["O", 0.3963, 0.5195, 0.1054], ["O", 0.0456, 0.0119, 0.8436], ["O", 0.257, 0.0586, 0.0588], ["Hf", 0.0062, 0.858, 0.9229], ["Hf", 0.174, 0.6117, 0.8607], ["Zr", 0.9294, 0.1109, 0.7324], ["O", 0.0382, 0.2433, 0.983], ["Hf", 0.0485, 0.667, 0.1348], ["O", 0.5484, 0.5522, 0.4796], ["O", 0.1657, 0.7695, 0.9839], ["Hf", 0.4077, 0.0903, 0.953], ["O", 0.531, 0.1997, 0.5038], ["O", 0.9226, 0.4146, 0.4957], ["O", 0.7738, 0.0975, 0.6279], ["O", 0.2274, 0.3027, 0.2108], ["O", 0.0416, 0.4895, 0.7891], ["Zr", 0.6039, 0.748, 0.4878], ["Zr", 0.8859, 0.4664, 0.6741], ["O", 0.7632, 0.8128, 0.5875], ["O", 0.8273, 0.4613, 0.2755], ["O", 0.8268, 0.863, 0.8788], ["O", 0.4186, 0.0265, 0.6465], ["O", 0.6366, 0.5603, 0.1218], ["O", 0.2286, 0.6731, 0.6754], ["Hf", 0.7915, 0.9729, 0.4859], ["Zr", 0.1087, 0.3159, 0.826], ["Hf", 0.8753, 0.2869, 0.3679], ["O", 0.0239, 0.8682, 0.1159], ["O", 0.6269, 0.9472, 0.7967], ["O", 0.748, 0.6386, 0.4182], ["O", 0.9255, 0.2976, 0.7536], ["O", 0.7946, 0.6038, 0.7804], ["O", 0.8023, 0.1277, 0.8869], ["O", 0.4005, 0.8194, 0.5172], ["O", 0.4398, 0.267, 0.0203], ["O", 0.6295, 0.7046, 0.9214], ["O", 0.0042, 0.1794, 0.4408], ["Hf", 0.6017, 0.2106, 0.3237], ["Hf", 0.5723, 0.3912, 0.5608], ["Hf", 0.2464, 0.0657, 0.7082], ["Zr", 0.6498, 0.5217, 0.3121], ["O", 0.9737, 0.9596, 0.5914], ["O", 0.346, 0.9026, 0.2975], ["O", 0.5453, 0.017, 0.0483], ["O", 0.5213, 0.1812, 0.8181], ["O", 0.1461, 0.5383, 0.0414], ["O", 0.5126, 0.0521, 0.2991], ["Hf", 0.4178, 0.0038, 0.4579], ["Hf", 0.7095, 0.9804, 0.9677], ["O", 0.5464, 0.7352, 0.6741], ["Hf", 0.8461, 0.2265, 0.0437], ["O", 0.7622, 0.1362, 0.3755], ["Zr", 0.4169, 0.3534, 0.8371], ["O", 0.4278, 0.3746, 0.6635], ["O", 0.28, 0.2002, 0.8416], ["O", 0.9254, 0.9503, 0.3601], ["O", 0.6958, 0.848, 0.1079], ["O", 0.1398, 0.0265, 0.2539]]}, "structure_after_r2scan": {"lattice_angstrom": [[10.963, 0.181, 0.087], [0.181, 10.749, 0.103], [0.087, 0.103, 11.123]], "sites_fractional": [["Hf", 0.2326, 0.8861, 0.1428], ["Hf", 0.9273, 0.5766, 0.3898], ["Hf", 0.567, 0.3758, 0.0786], ["Zr", 0.766, 0.5783, 0.9708], ["Zr", 0.1246, 0.179, 0.1474], ["O", 0.8422, 0.0321, 0.087], ["O", 0.6824, 0.2321, 0.1488], ["Hf", 0.8503, 0.8852, 0.2158], ["O", 0.2498, 0.0755, 0.5011], ["O", 0.0992, 0.1856, 0.6878], ["O", 0.0373, 0.7395, 0.7973], ["O", 0.0729, 0.5322, 0.2775], ["O", 0.2169, 0.7129, 0.2179], ["Hf", 0.5418, 0.888, 0.207], ["O", 0.948, 0.2373, 0.2008], ["O", 0.4154, 0.8102, 0.0901], ["O", 0.5281, 0.7248, 0.3104], ["O", 0.3602, 0.6755, 0.8654], ["Zr", 0.366, 0.7968, 0.716], ["O", 0.5372, 0.4735, 0.916], ["O", 0.2521, 0.4341, 0.8548], ["O", 0.5964, 0.9612, 0.5208], ["Hf", 0.472, 0.6516, 0.003], ["O", 0.1516, 0.8013, 0.4507], ["Zr", 0.3103, 0.7202, 0.3816], ["O", 0.3125, 0.5403, 0.3653], ["Zr", 0.586, 0.0882, 0.6711], ["Hf", 0.0765, 0.7681, 0.6188], ["O", 0.2038, 0.8965, 0.6706], ["O", 0.7051, 0.8805, 0.341], ["O", 0.9157, 0.6638, 0.0136], ["O", 0.9699, 0.6295, 0.5633], ["O", 0.6895, 0.3602, 0.4109], ["O", 0.526, 0.3793, 0.259], ["O", 0.7664, 0.3917, 0.9948], ["Zr", 0.2526, 0.4798, 0.2102], ["Zr", 0.0864, 0.0162, 0.4352], ["O", 0.3478, 0.9488, 0.8399], ["O", 0.713, 0.4152, 0.6588], ["O", 0.9105, 0.7123, 0.2566], ["Hf", 0.7057, 0.7723, 0.7583], ["O", 0.3985, 0.5167, 0.1032], ["O", 0.038, 0.0118, 0.8437], ["O", 0.2536, 0.057, 0.0557], ["Hf", 0.0011, 0.8571, 0.9288], ["Hf", 0.1747, 0.6108, 0.8648], ["Zr", 0.9233, 0.1142, 0.7343], ["O", 0.0358, 0.243, 0.985], ["Hf", 0.051, 0.664, 0.1382], ["O", 0.544, 0.5611, 0.4765], ["O", 0.1641, 0.7654, 0.9873], ["Hf", 0.4022, 0.0871, 0.9473], ["O", 0.5317, 0.207, 0.5059], ["O", 0.9198, 0.4123, 0.4948], ["O", 0.7717, 0.0975, 0.6277], ["O", 0.2283, 0.2969, 0.2128], ["O", 0.0433, 0.4921, 0.7877], ["Zr", 0.608, 0.7505, 0.4884], ["Zr", 0.8874, 0.4713, 0.6732], ["O", 0.7643, 0.8095, 0.5881], ["O", 0.8293, 0.4655, 0.274], ["O", 0.8252, 0.8617, 0.8751], ["O", 0.4163, 0.0236, 0.6411], ["O", 0.6341, 0.5633, 0.1189], ["O", 0.232, 0.6683, 0.6794], ["Hf", 0.7942, 0.9721, 0.487], ["Zr", 0.107, 0.3146, 0.8279], ["Hf", 0.8721, 0.2886, 0.3667], ["O", 0.026, 0.8685, 0.1199], ["O", 0.6256, 0.9495, 0.7966], ["O", 0.7488, 0.6361, 0.4213], ["O", 0.9213, 0.3019, 0.7591], ["O", 0.7989, 0.6043, 0.7878], ["O", 0.7967, 0.1318, 0.8876], ["O", 0.405, 0.8157, 0.5127], ["O", 0.4419, 0.2645, 0.0155], ["O", 0.6289, 0.7097, 0.9225], ["O", 0.9999, 0.1752, 0.4408], ["Hf", 0.6003, 0.2137, 0.3268], ["Hf", 0.5737, 0.3991, 0.5595], ["Hf", 0.245, 0.0666, 0.7047], ["Zr", 0.6481, 0.531, 0.3082], ["O", 0.9748, 0.953, 0.5905], ["O", 0.3486, 0.9, 0.2963], ["O", 0.5413, 0.0153, 0.0447], ["O", 0.5139, 0.1801, 0.8109], ["O", 0.1477, 0.5313, 0.0469], ["O", 0.5112, 0.0553, 0.3], ["Hf", 0.415, 0.0021, 0.4555], ["Hf", 0.7079, 0.9801, 0.9652], ["O", 0.549, 0.7342, 0.6746], ["Hf", 0.8457, 0.2253, 0.0444], ["O", 0.7619, 0.1365, 0.3764], ["Zr", 0.4197, 0.3573, 0.8369], ["O", 0.4321, 0.3905, 0.6666], ["O", 0.2771, 0.1992, 0.837], ["O", 0.9286, 0.9453, 0.362], ["O", 0.6986, 0.8486, 0.1111], ["O", 0.1408, 0.024, 0.2552]]}, "run_times": ["r²SCAN and HSE06 on the channel in our DFT code, 2 runs (3 to 12 atoms): 8 to 30 s each on 16 vCPUs (AMD EPYC, Intel Xeon).", "melt, quench and vibrations of the glass with PET-MAD, 6 runs (99 atoms): 1,323 to 3,395 s each on 4 vCPUs (AMD EPYC, Intel Xeon).", "r²SCAN relaxation of the glass in our DFT code, 6 runs (99 atoms): 97 to 280 s each on 16 vCPUs (AMD EPYC, Intel Xeon).", "levels of the glass in our DFT code, once with HSE06 and twice with dielectric-dependent PBE0, 6 runs (99 atoms): 339 to 911 s each on 16 vCPUs (AMD EPYC, Intel Xeon).", "melt and quench of the film with PET-MAD, 16 runs (117 atoms): 685 to 2,008 s each on 4 vCPUs (AMD EPYC, Intel Xeon).", "relaxation of the sheet on the film with PET-MAD and D3, 16 runs (153 atoms): 316 to 652 s each on 4 vCPUs (AMD EPYC, Intel Xeon).", "r²SCAN+rVV10 relaxation of the stack in our DFT code, 16 runs (153 atoms): 73 to 204 s each on 16 vCPUs (AMD EPYC, Intel Xeon)."]}